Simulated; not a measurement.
{"formula": "Ba3Sc2O5I2", "space_group": "I4/mmm", "property": "refractive index and optical absorption", "method": {"name": "r²SCAN+rVV10 by independent particles, moved to HSE06's gap, without excitons, local fields, phonons or spin–orbit coupling", "program": "dft", "known_error": "In our tests on 54 crystals with direct gaps over 1.2 eV, it missed the refractive index measured below the gap by 3% on average, while Abbe numbers were about a quarter too high, and absorption near the edge was often only half the measured."}, "notes": ["Local fields would lower the index and the absorption most for light polarised perpendicular to its layers. In our tests on four layered semiconductors, that index less the one within the layers was 0.2 to 0.6 too high, so a large birefringence may be half the real one, and a small one many times too small or of the wrong sign. If p, d or f levels of I form a band edge, spin–orbit coupling mixes them, which can brighten a weak or forbidden transition, though not one that parity forbids, and can shrink the spread between polarisations.", "The remaining notes are on the crystal's structure and ground state.", "The gap in r²SCAN+rVV10 is typically 20 to 30% too narrow, by our tests.", "With spin–orbit coupling a gap in r²SCAN+rVV10 is usually too narrow, so it needn't be nearer the real one than the gap without."], "caution": "Some of these results are doubtful; see the notes after them.", "structure": {"cell": {"a": 4.235, "c": 28.229}, "sites": [["Ba", "2a", 0, 0, 0], ["Ba", "4e", 0, 0, 0.1372], ["Sc", "4e", 0, 0, 0.4306], ["O", "2b", 0, 0, 0.5], ["O", "8g", 0, 0.5, 0.078], ["I", "4e", 0, 0, 0.3023]], "relaxed_in": "r²SCAN+rVV10", "starting_structure": "a calculated one, made by putting other elements into a structure from the Materials Project or the Crystallography Open Database and relaxing it with the learned potential PET-OMat"}, "values": {"refractive_index_at_long_wavelengths": 2.03, "electronic_permittivity": 4.11, "refractive_index_at_589_nm": 2.07, "refractive_index_at_589_nm_by_polarisation": {"across c": 2.07, "along c": 2.09}, "birefringence_at_long_wavelengths": 0.019, "birefringence_at_589_nm": 0.022, "abbe_number": 31, "onset_of_direct_absorption_at_1_per_μm_eV": 5.2, "onset_above_band_gap_eV": 0.32, "onset_of_direct_absorption_at_10_per_μm_eV": 5.64, "direct_absorption_at_589_nm_per_μm": 0, "efficiency_of_an_ideal_solar_cell_0.5_μm_thick_by_direct_absorption_percent": 0.0}, "ground_state": {"method": "r²SCAN+rVV10", "program": "dft", "energy_above_hull_meV_per_atom": 8, "magnetic_order": "none"}, "notes_on_the_results": {"notes": ["Every transition is moved up by 0.84 eV, which makes the least direct gap 4.90 eV, as in HSE06. That is also its band gap, to within 0.02 eV.", "The transition across r²SCAN+rVV10's least direct gap, at Γ, is weak: its Kane energy 2|p|²/m is 0.21 eV, as a mean over polarisations (0.31 across c and 0.00 along c). That is summed over the 2 transitions within about 0.03 eV of the lowest. The first transition at that point whose mean Kane energy is 1 eV or more lies 0.27 eV higher.", "Direct absorption that is under 1 per μm, but can still matter in a thick piece, begins at the least direct gap of 4.90 eV.", "Some polarisation reaches 1 per μm at 5.18 eV, and at 5.39 eV all of them do, a spread of 0.21 eV. By axis, it is first reached at 5.18 eV across c and 5.39 eV along c.", "Up to 12 eV, the mean ε₂, smoothed by 0.1 eV, has peaks of 6.5 at 6.6 eV and 7.5 at 8.6 eV.", "Spin–orbit coupling, which is left out, narrows the least direct gap by 0.36 eV, and may move the onsets by as much.", "The onsets share the error of HSE06's gap. In our tests on crystals other than halides to which it gave 4 to 6 eV, HSE06 missed 14 measured band gaps by 0.4 eV on average, nearly always too narrow, and 28 edges of absorption by as much, either way."]}, "run_times": {"this_property": ["HSE06 single point with band energies (12 atoms, 25 k-points, bands at 4 k-points): 23 s on 16 vCPUs (Intel Xeon).", "r²SCAN+rVV10 single point with independent-particle optics (12 atoms, 81 k-points, 132 bands, k·p interpolation between the k-points): 2.2 min on 4 vCPUs (Intel Xeon).", "r²SCAN+rVV10 single point with independent-particle optics (12 atoms, 81 k-points, 1 k-point for the optics, 51 empty bands): 60 s on 4 vCPUs (Intel Xeon).", "Together these used 19 vCPU-minutes."]}}